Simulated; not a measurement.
{"material": "ZnS with Mg on 50% of the cation sites, stress-free", "wanted": "its permittivity, stiffness and piezoelectric constants", "series": ["Wurtzites with 24 Mg on cation sites, in a cell of 48 formula units, stress-free: the host changes", "ZnS with n Mg on cation sites, in a cell of 48 formula units, stress-free: the number n changes", "ZnS with 24 X on cation sites, in a cell of 48 formula units, stress-free: the element X changes"], "method": "Plane-wave PAW DFT in our DFT code, at 0 K, in a neutral periodic cell of 48 formula units, Zn24Mg24S48, with a smooth cutoff centred at 570 eV (510 in HSE06). Structures were searched with the learned potential PET-MAD, and relaxed on the forces of r²SCAN+rVV10. The cations are in one fixed quasi-random arrangement. The cell's a and c are relaxed, and it keeps its hexagonal shape. Values in r²SCAN, PBEsol, LDA and HSE06 are each relaxed again in that functional, on its own lattice. Gaps are between the last filled and the first empty level on four k-points that include Γ, after a search for lower electronic states. Optical permittivities and Born charges are by perturbation theory, on k-points that our DFT code refines. The ions' harmonic response, the stiffness and the Berry phases are by finite differences on a shifted 2×2×2 k-mesh, and in HSE06 on those four points.", "definitions": "Permittivities are relative and at fixed strain, stiffnesses are at fixed field, and piezoelectric constants are the proper ones. All are those of one domain, with no part from moving walls, hopping defects or a change of phase. Axis 3 is c, from a cation to the anion that it bonds along c, and the tensors are averaged about it. d33f = e33/C33 and e31f = e31 − e33·C13/C33 are a clamped film's, kt² = e33²/(e33² + ε₀·ε33·C33), and the sound speed is the longitudinal one at open circuit. The effective polar frequency is that at which one vibration with all the Born charges' strength would give the ions' part of the permittivity. The shifts are means along axis 3, for a field or a strain along it, and linearity is tested only there. Coordinations are Hoppe's effective ones.", "known_errors": ["Mean errors of r²SCAN+rVV10 against measurements at room temperature, with marks that were set beforehand: undoped wurtzites' stiffness, 5% on 15 values (mark 10%); undoped wurtzites' piezoelectric constants, 17% on 6 values (mark 20%); undoped wurtzites' static permittivity, 8% on 5 values (mark 15%); d33 in wurtzite alloys other than AlScN, 57% on 4 values (mark 30%), which misses; their gain in d33, 37% on 6 changes with doping (mark 50%); wurtzites' optical permittivity, 12% on 11 values (mark 10%) and 37% on 5 changes with doping (mark 50%), which misses.", "Most alloys' measured values are films' or resonators', and laboratories differ by up to about half, so that error may not all be the method's. Strained films, GaN's piezoelectric constants and hosts other than AlN, GaN and ZnO weren't checked against measurements.", "Against denser k-meshes, in three alloys, the semilocal permittivities, stiffnesses and e33 moved by 0.2% at most, and the shears' e by under 2%.", "In 8 polar cells VASP, along our DFT code's patterns of shifts, differed on average by 12.6% in the ions' part of ε33, 1.2% in e33 and 0.3% in C33.", "In 12 nitride alloys, the standard deviation between two or three quasi-random arrangements was 0 to 8% in e33, 1 to 12% in d33f and 0 to 5% in ε33."], "phases": {"wurtzite": {"static_permittivity_33": {"r²SCAN+rVV10": 7.66, "r²SCAN": 7.74, "PBEsol": 8.22, "LDA": 8.06, "HSE06": 7.7}, "static_permittivity_11": {"r²SCAN+rVV10": 7.19, "r²SCAN": 7.25, "PBEsol": 7.68, "LDA": 7.55, "HSE06": 7.2}, "optical_permittivity_33": {"r²SCAN+rVV10": 4.61, "r²SCAN": 4.57, "PBEsol": 5.09, "LDA": 5.17, "HSE06": 4.43}, "optical_permittivity_11": {"r²SCAN+rVV10": 4.52, "r²SCAN": 4.48, "PBEsol": 4.98, "LDA": 5.06, "HSE06": 4.35}, "e33_C_per_m2": {"r²SCAN+rVV10": 0.45, "r²SCAN": 0.41, "PBEsol": 0.44, "LDA": 0.47, "HSE06": 0.4}, "e31_C_per_m2": {"r²SCAN+rVV10": -0.23, "r²SCAN": -0.21, "PBEsol": -0.22, "LDA": -0.24, "HSE06": -0.2}, "e15_C_per_m2": {"r²SCAN+rVV10": -0.18, "r²SCAN": -0.16, "PBEsol": -0.17, "LDA": -0.18, "HSE06": -0.15}, "d33_pm_per_V": {"r²SCAN+rVV10": 6.5, "r²SCAN": 5.8, "PBEsol": 7.1, "LDA": 7.0, "HSE06": 5.9}, "d31_pm_per_V": {"r²SCAN+rVV10": -3.3, "r²SCAN": -2.9, "PBEsol": -3.5, "LDA": -3.5, "HSE06": -2.9}, "d15_pm_per_V": {"r²SCAN+rVV10": -7.9, "r²SCAN": -7.0, "PBEsol": -7.9, "LDA": -8.2, "HSE06": -6.6}, "d33f_pm_per_V": {"r²SCAN+rVV10": 3.83, "r²SCAN": 3.55, "PBEsol": 4.11, "LDA": 4.01, "HSE06": 3.6}, "e31f_C_per_m2": {"r²SCAN+rVV10": -0.41, "r²SCAN": -0.37, "PBEsol": -0.41, "LDA": -0.44, "HSE06": -0.35}, "thickness_coupling_kt2_percent": {"r²SCAN+rVV10": 2.5, "r²SCAN": 2.1, "PBEsol": 2.4, "LDA": 2.6, "HSE06": 2.1}, "C33_GPa": {"r²SCAN+rVV10": 116, "r²SCAN": 115, "PBEsol": 108, "LDA": 117, "HSE06": 111}, "C11_GPa": {"r²SCAN+rVV10": 106, "r²SCAN": 105, "PBEsol": 101, "LDA": 108, "HSE06": 103}, "C12_GPa": {"r²SCAN+rVV10": 57, "r²SCAN": 54, "PBEsol": 54, "LDA": 59, "HSE06": 52}, "C13_GPa": {"r²SCAN+rVV10": 47, "r²SCAN": 45, "PBEsol": 46, "LDA": 50, "HSE06": 44}, "C44_GPa": {"r²SCAN+rVV10": 23, "r²SCAN": 23, "PBEsol": 21, "LDA": 22, "HSE06": 23}, "sound_speed_along_c_km_per_s": {"r²SCAN+rVV10": 6.25, "r²SCAN": 6.23, "PBEsol": 6.02, "LDA": 6.16, "HSE06": 6.15}, "gap_eV": {"r²SCAN+rVV10": 3.34, "r²SCAN": 3.35, "PBEsol": 2.66, "LDA": 2.69, "HSE06": 3.87}, "lattice_constants_A": {"r²SCAN+rVV10": [3.902, 6.341], "r²SCAN": [3.915, 6.361], "PBEsol": [3.9, 6.33], "LDA": [3.857, 6.267], "HSE06": [3.93, 6.373]}, "what_explains_them_in_r²SCAN+rVV10": {"c_over_a": 1.625, "mean_u": 0.3768, "least_and_most_buckling_of_a_column_A": [0.73, 0.84], "volume_per_cation_site_A3": 41.81, "density_g_per_cm3": 3.055, "by_element": {"Zn": {"coordination": 4.0, "bond_A": 2.343, "bader_charge_e": 0.98, "born_charge_11_33_e": [1.91, 1.98], "shift_against_S_pm_per_MV_per_cm": 0.36, "shift_against_S_pm_per_percent_of_strain": 0.91}, "Mg": {"coordination": 4.0, "bond_A": 2.431, "bader_charge_e": 1.68, "born_charge_11_33_e": [1.92, 2.0], "shift_against_S_pm_per_MV_per_cm": 0.35, "shift_against_S_pm_per_percent_of_strain": 1.66}, "S": {"coordination": 4.0, "bond_A": 2.383, "bader_charge_e": -1.33, "born_charge_11_33_e": [-1.91, -1.99]}}, "effective_polar_frequency_11_33_per_cm": [311, 303], "ions'_part_of_the_permittivity_33": {"linear": 3.05, "between fields of ±1 MV/cm": 3.05}, "with_the_ions_clamped": {"e33_C_per_m2": -0.54, "C33_GPa": 155}, "ions'_part_of_e33_C_per_m2": {"linear": 0.99, "between strains of ±0.5%": 0.99}}}}, "changes": {"from": "ZnS, stress-free", "the wurtzite phase's static permittivity along c": {"r²SCAN+rVV10": -0.97, "r²SCAN": -1.02, "PBEsol": -0.98, "LDA": -0.93, "HSE06": -0.91, "methods_agree_on_the_sign": "yes"}, "the wurtzite phase's e33, in C/m²": {"r²SCAN+rVV10": 0.24, "r²SCAN": 0.25, "PBEsol": 0.27, "LDA": 0.28, "HSE06": 0.24, "methods_agree_on_the_sign": "yes"}, "the wurtzite phase's d33 with its plane clamped, in pm/V": {"r²SCAN+rVV10": 2.48, "r²SCAN": 2.49, "PBEsol": 2.98, "LDA": 2.84, "HSE06": 2.52, "methods_agree_on_the_sign": "yes"}, "the wurtzite phase's thickness coupling kt², in %": {"r²SCAN+rVV10": 2.1, "r²SCAN": 1.9, "PBEsol": 2.2, "LDA": 2.3, "HSE06": 1.9, "methods_agree_on_the_sign": "yes"}, "the wurtzite phase's C33, in GPa": {"r²SCAN+rVV10": -39, "r²SCAN": -37, "PBEsol": -42, "LDA": -47, "HSE06": -32, "methods_agree_on_the_sign": "yes"}}, "r²SCAN+rVV10_structure_of_the_wurtzite_phase": {"cell_A": [[11.706, 0.0, 0.0], [0.0, 13.517, 0.0], [0.0, 0.0, 12.682]], "fractional_positions": {"Zn": "0.9965 0.0042 0.0007; 0.1643 0.2469 0.9983; 0.9955 0.0040 0.5006; 0.1608 0.2508 0.5022; 0.9970 0.1705 0.7508; 0.1619 0.4137 0.7495; 0.9972 0.6661 0.2546; 0.9950 0.4970 0.5039; 0.9966 0.6619 0.7469; 0.3340 0.1701 0.2534; 0.5030 0.4145 0.2527; 0.5050 0.2504 0.4986; 0.5040 0.9201 0.2530; 0.5037 0.9178 0.7493; 0.8337 0.2497 0.9946; 0.6703 0.0016 0.5007; 0.8339 0.2498 0.5057; 0.6694 0.1667 0.7471; 0.8325 0.4163 0.7490; 0.6679 0.4977 0.9987; 0.8334 0.9148 0.2551; 0.6723 0.4983 0.5018; 0.8337 0.7477 0.5004; 0.6717 0.6652 0.7499", "Mg": "0.9982 0.1664 0.2485; 0.1654 0.4142 0.2501; 0.9971 0.4961 0.9963; 0.1615 0.7513 0.0008; 0.1645 0.9189 0.2493; 0.1605 0.7505 0.4990; 0.1634 0.9185 0.7506; 0.3339 0.0036 0.0027; 0.5021 0.2519 0.0008; 0.3346 0.0053 0.4964; 0.3332 0.1668 0.7460; 0.5039 0.4162 0.7465; 0.3329 0.4966 0.0006; 0.5025 0.7499 0.9968; 0.3345 0.6670 0.2514; 0.3326 0.4950 0.4985; 0.5063 0.7518 0.5026; 0.3321 0.6657 0.7491; 0.6711 0.0008 0.9993; 0.6679 0.1655 0.2522; 0.8311 0.4178 0.2501; 0.8363 0.7495 0.9998; 0.6671 0.6677 0.2500; 0.8338 0.9171 0.7449", "S": "0.9917 0.9980 0.1853; 0.1706 0.2453 0.1834; 0.9969 0.1680 0.4416; 0.1570 0.4138 0.4418; 0.9988 0.0092 0.6845; 0.1596 0.2512 0.6865; 0.9988 0.1674 0.9367; 0.1651 0.4088 0.9346; 0.9991 0.5050 0.1880; 0.1604 0.7473 0.1933; 0.9928 0.6602 0.4388; 0.1594 0.9224 0.4411; 0.9981 0.4971 0.6891; 0.1583 0.7478 0.6905; 0.9993 0.6631 0.9304; 0.1608 0.9226 0.9432; 0.3400 0.0047 0.1960; 0.4972 0.2512 0.1932; 0.3322 0.1782 0.4389; 0.5095 0.4146 0.4382; 0.3384 0.9955 0.6883; 0.5067 0.2470 0.6831; 0.3299 0.1713 0.9374; 0.5055 0.4195 0.9372; 0.3391 0.4959 0.1934; 0.5003 0.7581 0.1895; 0.3346 0.6675 0.4432; 0.5076 0.9214 0.4369; 0.3271 0.4943 0.6903; 0.5078 0.7516 0.6949; 0.3310 0.6665 0.9408; 0.5014 0.9192 0.9334; 0.6699 0.9950 0.1917; 0.8323 0.2512 0.1794; 0.6707 0.1666 0.4442; 0.8333 0.4129 0.4432; 0.6634 0.0031 0.6854; 0.8329 0.2515 0.6899; 0.6713 0.1688 0.9323; 0.8270 0.4125 0.9337; 0.6608 0.4988 0.1836; 0.8387 0.7524 0.1923; 0.6730 0.6619 0.4414; 0.8339 0.9151 0.4413; 0.6735 0.5029 0.6857; 0.8345 0.7452 0.6853; 0.6702 0.6604 0.9351; 0.8397 0.9182 0.9361"}}, "run_times": ["one phase's search with PET-MAD, and its r²SCAN+rVV10 relaxations in our DFT code, 2 runs (96 atoms): 107 to 248 s each on 8 vCPUs (AMD EPYC, Intel Xeon).", "r²SCAN+rVV10 relaxations and responses to fields and strains, for 1 phase, in our DFT code (96 atoms): 3,582 s on 16 vCPUs (AMD EPYC).", "the phases relaxed again in r²SCAN, in our DFT code, with steps from PET-MAD (96 atoms): 214 s on 8 vCPUs (Intel Xeon).", "r²SCAN relaxations and responses to fields and strains, for 1 phase, in our DFT code (96 atoms): 2,641 s on 16 vCPUs (AMD EPYC).", "the phases relaxed again in PBEsol, in our DFT code, with steps from PET-MAD (96 atoms): 40 s on 8 vCPUs (AMD EPYC).", "PBEsol relaxations and responses to fields and strains, for 1 phase, in our DFT code (96 atoms): 8,375 s on 16 vCPUs (Intel Xeon).", "the phases relaxed again in LDA, in our DFT code, with steps from PET-MAD (96 atoms): 118 s on 8 vCPUs (Intel Xeon).", "LDA relaxations and responses to fields and strains, for 1 phase, in our DFT code (96 atoms): 2,241 s on 16 vCPUs (AMD EPYC).", "HSE06 relaxations and responses to fields and strains, for 1 phase, in our DFT code (96 atoms): 350 s on one H100."]}